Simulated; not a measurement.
{"formula": "Ca2AuP", "space_group": "R-3m", "property": "relaxed structure and formation energy", "method": {"name": "r²SCAN+rVV10", "program": "our DFT code"}, "notes": ["A learned potential took the relaxation's first steps, and DFT finished it. No distortion of lower symmetry was looked for, except any that an order of spins or orbitals brings, so the crystal may be unstable against one.", "The values with spin–orbit coupling rest on a further run, with no atom moved. All the others leave it out. In our tests on six compounds, our DFT code and VASP differed by 0.01 eV per atom on average in the coupling's effect on the formation energy.", "The hull is built from a list of measured and predicted phases of these elements, in the same method. Most of those were relaxed by a learned potential and then loosely by DFT, which in a few left the potential's cell as it was.", "In our tests the cohesive energies of 22 transition metals missed by 0.4 eV per atom on average, and a compound carries its elements' errors in proportion.", "The formation energy is relative to fcc Ca, fcc Au and black P (measured enthalpies usually start from red P or else from white P, which lies higher).", "With spin–orbit coupling a gap in r²SCAN+rVV10 is usually too narrow, so it needn't be nearer the real one than the gap without."], "caution": "Some of these results are doubtful; see the notes after them.", "structure": {"cell": {"a": 4.265, "c": 19.898}, "sites": [["Ca", "6c", 0, 0, 0.2374], ["Au", "3a", 0, 0, 0], ["P", "3b", 0, 0, 0.5]], "relaxed_in": "r²SCAN+rVV10", "before_relaxation": {"source": "a calculated one from the Alexandria database", "space_group": "R-3m", "cell": {"a": 4.277, "c": 20.527}, "sites": [["Ca", "6c", 0, 0, 0.236], ["Au", "3a", 0, 0, 0], ["P", "3b", 0, 0, 0.5]]}}, "values": {"formation_energy_eV_per_atom": -1.007, "energy_above_hull_meV_per_atom": 109, "cohesive_energy_eV_per_atom": 3.95, "band_gap_eV": 0.37, "gap_is_direct": false, "least_direct_gap_eV": 0.63, "density_g_per_cm3": 4.9, "volume_Å3_per_atom": 26.12, "magnetic_order": "none", "formation_energy_with_spin_orbit_eV_per_atom": -0.979, "band_gap_with_spin_orbit_eV": 0.26, "least_direct_gap_with_spin_orbit_eV": 0.57, "dimensions_of_bonding": 3, "is_polar": false, "nearest_neighbours_Å": {"Ca–P": 2.84, "Ca–Au": 3.12}, "neighbours": {"Ca": "3 P at 2.84 Å and 3 Au at 3.12 Å", "Au": "6 Ca at 3.12 Å [octahedron, angles 86 to 94°]", "P": "6 Ca at 2.84 Å [PCa₆ octahedron, angles 83 to 97°]"}, "shortest_distances_of_other_pairs_Å": {"Ca–Ca": 3.74}, "lowest_mixture_of_other_formulas": [{"formula": "Ca3Au5", "space_group": "P-62m", "share_of_atoms": 0.364, "formation_energy_eV_per_atom": -0.761, "structure_is_from": "Alexandria"}, {"formula": "Ca4P3", "space_group": "Pbam", "share_of_atoms": 0.318, "formation_energy_eV_per_atom": -1.353, "structure_is_by_analogy": true}, {"formula": "Ca8AuP5", "space_group": "I-4", "share_of_atoms": 0.318, "formation_energy_eV_per_atom": -1.283, "structure_is_by_analogy": true}], "energy_above_that_mixture_meV_per_atom": 109}, "notes_on_the_results": {"notes": ["With a gap as narrow as this crystal's, r²SCAN+rVV10 can put the wrong valley lowest, as it does in Ge.", "Through its 3 P, Ca shares edges with 3 Ca, and corners with 9 Ca (Ca–P–Ca 97 to 180°). That count leaves out Au.", "Another structure of this formula, one from Alexandria in space group P2_1/m, lies 84 meV per atom below the crystal. That structure has a formation energy of −1.091 eV per atom and 23.3 Å³ per atom, and is listed with 8 atoms in its primitive cell. On its own mesh of k-points, that structure's gap is 0.9 eV in r²SCAN+rVV10 (a full calculation, which looks between those k-points, may find it up to 1 eV narrower, or closed).", "No moments survive from a start with parallel spins.", "The band gap is indirect, from the zone-boundary point k = (0, 0, 1.5) to the zone-boundary point k = (0.5, 0, 0.5). The least direct gap lies at the zone-boundary point k = (0.5, 0, 0.5). Here k is in the reciprocal axes of the conventional cell.", "In r²SCAN+rVV10, a gap as narrow as this crystal's is often half the real one, or less."], "on_the_method": {"known_error": "On compounds with a large volume per atom in our tests, it missed measured formation enthalpies by 0.06 eV per atom and volumes by 1.7% on average. Its competing phases and elements may have used any of our builds. Put on one zero, their energies agreed within 0.13 meV per atom in nine of ten, but about one magnetic run in fifty ended in another state."}}, "run_times": {"relaxation_and_ground_state": ["The learned potential PET-MAD, first guess at the structure, which DFT may not use (4 atoms): 17 s on 4 vCPUs (AMD EPYC).", "Our DFT code, r²SCAN+rVV10 single point, 3 runs (4 atoms): from 6 s (108 k-points, spin-polarised) to 8 s (392 k-points) on 4 vCPUs, summing to 21 s.", "Our DFT code, r²SCAN+rVV10 relaxation (4 atoms, 196 k-points, 5 steps): 11 s on 4 vCPUs (AMD EPYC).", "Our DFT code, r²SCAN+rVV10 single point with band energies, 3 runs (4 atoms, 242 k-points): from 4 s (bands at 12 k-points) to 16 s (bands at 150 k-points) on 4 vCPUs, summing to 31 s.", "Our DFT code, r²SCAN+rVV10+SOC single point with band energies (4 atoms, 108 k-points, bands at 10 k-points): 14 s on 4 vCPUs (Intel Xeon).", "Our DFT code, r²SCAN+rVV10+SOC single point with band energies (4 atoms, 108 k-points, with a search for the band edges over many further k-points): 6 s on 16 vCPUs (Intel Xeon).", "Together these used 7.9 vCPU-minutes."]}}